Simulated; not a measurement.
{"formula": "AcBrCl2", "space_group": "Pm", "property": "band gap under pressure", "method": {"name": "r²SCAN+rVV10, from cells of slightly less and more volume with the shape and atoms relaxed, at 0 K", "program": "dft", "known_error": "In our tests of r²SCAN on nine mostly stiff crystals without moments, the gap's dE/d ln V was on average 1.0 eV from the measured one and its dE/dP 7 meV per GPa, though a soft crystal's error per GPa can be many times that."}, "notes": ["The slopes leave out spin–orbit coupling, which can change them.", "The remaining notes are on the crystal's structure and ground state.", "The gap of a halide in r²SCAN+rVV10 is typically 25 to 35% too narrow, by our tests.", "With spin–orbit coupling a gap in r²SCAN+rVV10 is usually too narrow, so it needn't be nearer the real one than the gap without."], "caution": "Some of these results are doubtful; see the notes after them.", "structure": {"cell": {"a": 7.657, "b": 4.6, "c": 7.76, "beta": 118.53}, "sites": [["Ac", "1a", 0, 0, 0], ["Ac", "1b", 0.331, 0.5, 0.6649], ["Br", "1a", 0.0221, 0, 0.416], ["Br", "1a", 0.5833, 0, 0.6062], ["Cl", "1a", 0.3641, 0, 0.9382], ["Cl", "1b", 0.2642, 0.5, 0.2416], ["Cl", "1b", 0.7424, 0.5, 0.0154], ["Cl", "1b", 0.9809, 0.5, 0.7382]], "relaxed_in": "r²SCAN+rVV10", "starting_structure": "a guess, made by putting other elements into another crystal's structure, and relaxing or resizing it with learned potentials"}, "values": {"gap_slope_with_pressure_meV_per_GPa": -11.0, "gap_slope_with_log_volume_eV": 0.34, "least_direct_gap_slope_with_log_volume_eV": 1.01, "hydrostatic_bulk_modulus_GPa": 30.6}, "ground_state": {"method": "r²SCAN+rVV10", "program": "dft", "energy_above_hull_meV_per_atom": 2, "band_gap_eV": 5.08, "band_gap_with_spin_orbit_eV": 4.96, "magnetic_order": "none"}, "notes_on_the_results": {"notes": ["With 2% less and more volume (steps of 0.02 in ln V), and the shape and atoms relaxed, the pressure changes by +0.64 and −0.58 GPa, which is a bulk modulus of 30.6 GPa. Each 1% of volume changes a by 0.49%, b by 0.10% and c by 0.45%, and the angles too.", "The r²SCAN+rVV10 gap changes by −8 meV when squeezed and by +5 meV when stretched, so dE/d ln V is 0.34 eV and dE/dP is −11.0 meV per GPa.", "The least direct gap changes by −22 meV when squeezed and by +19 meV when stretched, so its dE/d ln V is 1.01 eV and its dE/dP is −33.2 meV per GPa.", "A slope of under 1 eV in the volume is within the method's error, so even its sign is unsure."]}, "run_times": {"this_property": ["r²SCAN+rVV10 relaxation in a fixed cell, 7 runs (8 atoms, 150 k-points): from 43 s (2 steps) to 90 s (4 steps) on 16 vCPUs (Intel Xeon), summing to 7.6 min.", "r²SCAN+rVV10 single point with band energies, 2 runs (8 atoms, 45 k-points): 55 s (bands at 55 k-points) and 63 s (bands at 56 k-points) on 4 vCPUs (Intel Xeon).", "r²SCAN+rVV10 single point with band energies (8 atoms, 45 k-points, bands at 89 k-points): 24 s on 16 vCPUs (Intel Xeon).", "Together these used 2.3 vCPU-hours."]}}